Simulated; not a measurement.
{"formula": "ScHfSb", "space_group": "I4/mmm", "property": "orbital make-up of the electronic states", "method": {"name": "r²SCAN, with Löwdin's projections of the states", "program": "our DFT code", "known_error": "In our tests on 61 crystals, our DFT code and VASP agreed within 0.05 eV on a centre and 1 point on a share nine times in ten, but another choice of orbitals often changes a share by 10 to 60% of itself, and typically moves a centre by 0.1 eV, or by 0.3 for an early metal's d and 0.7 for a metal's p."}, "notes": ["Our DFT code projects the states on free atoms' orbitals, made orthogonal by Löwdin's method, and our own script averages over energy, so counts and shares are approximate.", "A shell's centre is the mean energy of the middle 80% of its filled states, over all its element's atoms, and its marks are the means around their 10% and 90% points. Its count includes its share of the bonds, so a formally empty shell has one too.", "Energies are from the Fermi level, and states are counted down to −17 eV. A shell may have gaps between its marks, so its centre is a mean and needn't be a level. Weight in a distant band can pull a mark far out, and the centre too.", "Densities of states are of both spins, and are converged to about 5%, except beside narrow peaks and in dips. Those at the Fermi level are averaged over about 0.1 eV, so beside a steep edge they take in its tail.", "The rest of the states lies in shells that aren't named, such as most elements' outer s, or in no orbital, as between the atoms. Most metals' empty p shells aren't projected on, so their neighbours' counts and shares take in part of that weight.", "The d shell of Sc is wide enough to take in part of the neighbours' states, so its weight in the filled states and at the Fermi level can be too high.", "These states are calculated without spin–orbit coupling, which would split Hf 5d and Sb 5p."], "caution": "The crystal's structure or ground state is in some doubt; see the notes after the results.", "structure": {"cell": {"a": 4.153, "c": 15.791}, "sites": [["Sc", "4e", 0, 0, 0.1734], ["Hf", "4c", 0, 0.5, 0], ["Sb", "4e", 0, 0, 0.3603]], "relaxed_in": "r²SCAN", "starting_structure": "a calculated one from the Alexandria database"}, "values": {"filled_shells": {"Sc 3d": {"electrons_per_atom": 1.9, "centre_eV": -1.68, "lower_mark_eV": -5.5, "upper_mark_eV": -0.1}, "Hf 5d": {"electrons_per_atom": 3.2, "centre_eV": -1.74, "lower_mark_eV": -5.4, "upper_mark_eV": -0.3}, "Sb 5s": {"electrons_per_atom": 1.5, "centre_eV": -10.24, "lower_mark_eV": -10.9, "upper_mark_eV": -8.3}, "Sb 5p": {"electrons_per_atom": 3.8, "centre_eV": -3.53, "lower_mark_eV": -5.1, "upper_mark_eV": -2.0}}, "states_at_the_fermi_level_per_eV_per_atom": 0.92, "mean_states_per_eV_per_atom_in_ranges_from_the_fermi_level": {"−1.5 to 0 eV": 0.71, "−0.3 to 0 eV": 0.94, "0 to 0.3 eV": 0.78, "0 to 1.5 eV": 0.66}, "shares_at_the_fermi_level_percent": {"Sc 3d": 49, "Hf 5d": 40, "Sb 5p": 3, "the rest": 8}, "states_at_the_fermi_level_per_eV_per_atom_of_its_element": {"Sc 3d": 1.33, "Hf 5d": 1.1, "Sb 5s": 0.008, "Sb 5p": 0.081}}, "ground_state": {"method": "r²SCAN", "program": "our DFT code", "energy_above_hull_meV_per_atom": 33, "magnetic_order": "none"}, "notes_on_the_results": {"notes": ["Within 1.5 eV of the Fermi level the density of states, per eV and atom and averaged over about 0.1 eV, is highest (1.13) at −0.40 eV. It stays above half of that from −0.88 to +0.53 eV. Within 1.5 eV of the Fermi level it is lowest (0.34) at −1.30 eV.", "The remaining notes are on the crystal's structure and ground state.", "Another structure of this formula, one from Alexandria in space group P4/nmm, lies 15 meV per atom below the crystal."]}, "run_times": {"this_property": ["Our DFT code, r²SCAN single point with density of states (6 atoms, 9×9×9 k-mesh, 16×16×16 k-mesh for the density of states): 20 s on 16 vCPUs (AMD EPYC)."]}}